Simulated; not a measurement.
{"formula": "PbF2", "space_group": "Fm-3m", "property": "the elastic constants, and the bulk, shear and Young's moduli", "method": {"name": "small strains, starting from the crystal as relaxed in revPBE+D3", "program": "our DFT code", "run_in": "revPBE+D3", "as_run": ["Our DFT code strained the relaxed crystal, in revPBE+D3."], "in_general": "The cell is strained slightly along each independent direction, its atoms are relaxed, and the elastic constants are read from the stresses, in the ground state's own method and magnetic order. The moduli are Hill's means for a dense polycrystal at 0 K. They say how a perfect crystal gives at first, and nothing of when it yields or breaks. Our DFT code, VASP or ABINIT gives the forces and stresses, and our own scripts fit the constants to them. Outside our DFT code they also relax the atoms, and they correct VASP's stress for its cutoff."}, "notes": ["Our DFT code strained the relaxed crystal, in revPBE+D3."], "structure": {"cell": {"a": 6}, "sites": [["Pb", "4a", 0, 0, 0], ["F", "8c", 0.25, 0.25, 0.25]], "relaxed_in": "revPBE+D3", "starting_structure": "a measured one from the Crystallography Open Database"}, "values": {"bulk_modulus_in_GPa": 64, "shear_modulus_in_GPa": 22, "Young's_modulus_in_GPa": 59}, "notes_on_the_results": {"notes": ["Elastic constants in GPa (atoms relaxed under strains of about 1%): C₁₁ = 99.0, C₁₂ = 47.0, C₄₄ = 19.6.", "A polycrystal, by Hill's mean: bulk modulus 64.3 GPa, shear modulus 21.9 GPa, Young's modulus 59.1 GPa, Poisson's ratio 0.35."]}, "run_times": {"this_calculation": ["Our DFT code, revPBE+D3 relaxation in a fixed cell for the elastic constants, 2 runs (3 atoms, 7×7×7 k-mesh, 3 steps): 4 to 5 s each on 4 vCPUs (Intel Xeon)."]}}